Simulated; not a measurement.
{"property": "capture of carriers at a defect's level", "host": "β-Ga₂O₃", "formula": "Ga2O3", "space_group": "C2/m", "defect": "N on a site of O next to a vacancy of Ga", "symbol": "N_O–v_Ga", "level": "(+2/+1)", "lies_on": "site 1 of Ga's 2 kinds (4 O at a mean 1.84 Å in the crystal) and site 3 of O's 3 kinds (3 Ga at a mean 1.87 Å in the crystal)", "method": "Every value is calculated by DFT, and not measured, in our plane-wave PAW DFT code. Each is under its method's name: the screened hybrid HSE06; DD-r²SCAN, which is r²SCAN with a share of 1/ε∞ = 0.265 of unscreened exact exchange; the middle-range hybrid HISS; or plain r²SCAN, whose gap is too narrow. The cell has 170 sites, on r²SCAN's lattice, with one mean-value k-point and smooth cutoffs centred on 510 eV (HSE06 and HISS) and 540 eV (DD-r²SCAN and r²SCAN). Each charge's start came from a search of many sites, shapes and spins in r²SCAN and HSE06, on an earlier build. HSE06 relaxed those starts. To find two states that a downhill path joins, one charge's structure is then given the other charge and relaxed. Each method relaxed both states at those spins, and followed each along the line through the minima, with closed shells kept unpolarised. Lower electronic states were searched for at both minima's structures, and not at the other points. The points take a looser SCF tolerance than the default, which moved a test's energy by under 0.2 meV. Where the carrier leaves its orbital on the defect, the difference of the two curves is extended as a straight line. Levels have Kumagai and Oba's correction (Phys. Rev. B 89, 195205), and count from that method's own band edges. The ions beyond the cell are added, as a second vibration that a point charge displaces, to the relaxation energies, Huang–Rhys factors, light, barriers and cross-sections. Cross-sections follow Alkauskas, Yan and Van de Walle (Phys. Rev. B 90, 075202), on each method's anharmonic curves. All take HSE06's electron–phonon coupling with the bands within 26 meV of the edge, uncorrected for the cell's charge, and a point charge's Sommerfeld factor at HSE06's harmonic mean mass. That analysis is by our own code. There is no spin–orbit coupling, dispersion term, vibrational entropy or narrowing of the gap by vibrations.", "lab_check": {"result": "This kind missed most of the marks that were set before it was compared with measurements. Only its levels passed. The figures are HSE06's, mostly for Si, Ge and GaN, and no gate oxide or silicon nitride was checked.", "levels": "Passed in HSE06 and DD-r²SCAN, and missed in the other two. 55 of 57 were found, and missed by 0.13 eV on average (10% of the gap), and by up to 0.67. DD-r²SCAN's missed by 0.13, HISS's by 0.18 and r²SCAN's by 0.28. Differences within a host missed by 0.14 eV, which is 90% of their mean size, though those over 0.2 eV had the right sign in 93% of pairs. The only three in oxides (Ga₂O₃ and ZnO) were all about 0.4 eV too shallow (34 to 71% of their depth). HSE06's gaps of GaN and AlN are 8% too narrow, and the other hybrids' 5 to 16% too wide. Oxides' gaps may be further off.", "relaxation_energies": "Missed. 20 were too large by 0.17 eV on average (53% of the measured mean), as an offset and not a factor, and the other hybrids' were larger still. In GaN about 0.07 eV of that comes from how the measured ones are defined. Changes within a host were good to 28%, and those over 0.1 eV had the right sign in 96% of pairs. Ten phonon energies were 37% too low, largely as they leave out the ions beyond the cell.", "light": "Missed. All 16 energies were too low, by 0.45 eV on average (17%; DD-r²SCAN's missed by 12% and HISS's by 11%) and by up to 1.3 in ZnO, though changes over 0.2 eV within a host all had the right sign. Ten widths in GaN were within 11% on average, but their order was unreliable.", "cross_sections": "Missed badly. 30 of 44 got a value. The 16 that release under three times their relaxation energy were off by a median factor of 10, and by up to 10⁵. The other 14 were off by a median factor of about 6,000, and by up to 10¹⁰ or more, nearly all too low, as were all 7 at attractive centres.", "barriers": "Missed. The cross-sections' own had a value for only 11, which missed by 0.02 eV on average, or as much as their size. Of the 16 classical barriers on the curves, 8 were under 0.1 eV, and the rest were 0.12 to 2.3 eV. So a high barrier or a small cross-section here doesn't show that the real capture is slow."}, "known_error": "A random sample, of 69 levels of 25 defects, was repeated in HSE06 in a cell about twice as large, at one k-point. In gaps over 2 eV the levels moved by 0.3% of the gap on average, the relaxation energies by 1.5% of their mean and the barriers by 5% of theirs. In narrower gaps those were 1.3%, 7% and 27%, the last mostly in a few cases. Cross-sections typically moved under twofold, but at worst by over 10⁵ (in Ge). By the later, fuller set of those repeats, about one in nine distances between the minima, and one in seven Huang–Rhys factors, moved by 10% or more. Searching 26 crossings in all coordinates changed their barriers by about 20% of their mean, and lowered 5 by over 0.1 eV. In a small cell, VASP's HSE06 repeated 172 sums of the two relaxation energies to 0.3% of their mean in the wider gaps, and to 0.5% in the narrower. In one more it ended in another electronic state, and was 55% higher. A barrier that rests on an extended curve is rough. Searching 61 defects again, with three times the random moves, found a lower state at 7 of their 183 stable charges (4%).", "definitions": "Q is the mass-weighted distance along the straight line from the higher charge's minimum (x = 0) to the lower's (x = 1). A charge's relaxation energy is its energy at the other's structure above its own minimum. Its phonon energy is from the cell's curvature along Q about that minimum, and its Huang–Rhys factor counts the phonons in its relaxation. A barrier on the curves is the least classical energy at which the two states meet, with the carrier at its band's edge. Tunnelling or a crossing off the line can make a real activation energy far lower, and a repulsive centre's field adds to it. Marcus's is (released − λ)²/4λ, for the mean relaxation energy λ, where the two are within twofold. A capture is inverted if it releases more than the final charge's relaxation energy. Light's energies are vertical ones, between the level and that band's edge. They're given where they lie in the gap and both charges keep the carrier on the defect, and don't show that it glows. A width is at half height, for a Gaussian. It takes one vibration along the line for all those in the cell, and so is narrower than they would give wherever soft and stiff ones both take part. A cross-section is for direct capture by many phonons alone, into one final structure, and is the coefficient over √(3kT/m), with the density-of-states mass. It leaves out capture through excited or hydrogen-like states, other vibrations, Auger capture and light, so a real one can be far larger. The carrier is taken to be in its band, though many oxides trap holes by themselves. A host's atom between the sites, with an empty site beside it, has sometimes just swung aside by about 1 Å, with its bonds whole. A small v is a vacancy.", "notes_with_values_in_HSE06_unless_they_name_another_method": ["In this host HSE06 traps a hole with no defect, about 0.24 eV from its band's edge. So a defect binds one only by as much as its level is deeper than that.", "Some of these results are doubtful; see the notes after them."], "band_gap_eV": {"HSE06": 4.21, "DD-r²SCAN": 5.54, "HISS": 5.39, "r²SCAN": 3.02}, "level_above_valence_band_eV": {"HSE06": 2.63, "DD-r²SCAN": 3.19, "HISS": 3.19, "r²SCAN": 1.69}, "distance_between_the_minima_u½Å": {"HSE06": 2.88, "DD-r²SCAN": 2.87, "HISS": 2.9, "r²SCAN": 2.81}, "longest_move_of_an_atom_Å": {"HSE06": 0.2, "DD-r²SCAN": 0.19, "HISS": 0.19, "r²SCAN": 0.2}, "part_of_each_relaxation_energy_from_ions_beyond_the_cell_eV": 0.3, "states": [{"charge": 2, "net_spin_μB": 0, "structure_in_HSE06": "One N lies 0.99 Å from a 4-fold site of Ga, with 2 O at 1.22 to 1.23 Å and 1 Ga at 2.19 Å. A 3-fold site of O is empty, 1.63 Å from the N. Of the host's other atoms, these have drawn apart: O–Ga from 1.94 to 2.79 Å.", "relaxation_energy_eV": {"HSE06": 1.65, "DD-r²SCAN": 1.75, "HISS": 1.79, "r²SCAN": 1.45}, "phonon_energy_meV": {"HSE06": 37, "DD-r²SCAN": 39, "HISS": 38, "r²SCAN": 36}, "Huang_Rhys_factor": {"HSE06": 40.0, "DD-r²SCAN": 41.0, "HISS": 43.0, "r²SCAN": 35.0}}, {"charge": 1, "net_spin_μB": 1, "structure_in_HSE06": "One N lies between the sites, with 2 O at 1.30 to 1.36 Å and 1 Ga at 2.04 Å. A 4-fold site of Ga is empty, 1.00 Å from the N. A 3-fold site of O is empty, 1.58 Å from the N. The two empty sites are 1.84 Å apart. Of the host's other atoms, these have drawn apart: O–Ga from 1.94 to 2.77 Å.", "relaxation_is_a_rough_one_from_an_extended_curve_in": "r²SCAN", "relaxation_energy_eV": {"HSE06": 1.6, "DD-r²SCAN": 1.73, "HISS": 1.77, "r²SCAN": 1.47}, "phonon_energy_meV": {"HSE06": 39, "DD-r²SCAN": 40, "HISS": 40, "r²SCAN": 38}, "Huang_Rhys_factor": {"HSE06": 37.0, "DD-r²SCAN": 40.0, "HISS": 40.0, "r²SCAN": 35.0}}], "electron_capture": {"reaction": "N_O–v_Ga(+2) + e⁻ → N_O–v_Ga(+1)", "centre": "attractive", "energy_released_eV": {"HSE06": 1.58, "DD-r²SCAN": 2.35, "HISS": 2.2, "r²SCAN": 1.34}, "barrier_rests_on_an_extended_curve_in": "DD-r²SCAN, HISS and r²SCAN", "barrier_on_the_curves_eV": {"HSE06": 0.0, "DD-r²SCAN": 0.06, "HISS": 0.03, "r²SCAN": 0.0}, "Marcus's_barrier_eV": {"HSE06": 0.0, "DD-r²SCAN": 0.05, "HISS": 0.02, "r²SCAN": 0.0}, "emitted_light_eV": {"DD-r²SCAN": 0.62, "HISS": 0.43}, "absorbed_light_that_frees_the_carrier_eV": {"HSE06": 3.23, "DD-r²SCAN": 4.1, "HISS": 3.99, "r²SCAN": 2.78}, "direct_multiphonon_cross_section_at_300_K_cm²": {"HSE06": 2.1e-14, "DD-r²SCAN": 3.8e-15, "HISS": 9e-15, "r²SCAN": 1.6e-14}, "its_range_among_the_hybrids_in_decades": 0.7, "in_HSE06": {"coupling_eV_per_u½Å": 0.012, "coupling_taken_at": "N_O–v_Ga(+1)", "Sommerfeld_factor_at_300_K": 15.0, "coefficient_at_300_K_cm³_per_s": 4.8e-07, "cross_section_cm²": {"150 K": 4.8e-14, "450 K": 1.2e-14}, "its_activation_energy_near_300_K_eV": -0.03}}, "hole_capture": {"reaction": "N_O–v_Ga(+1) + h⁺ → N_O–v_Ga(+2)", "centre": "repulsive", "energy_released_eV": {"HSE06": 2.63, "DD-r²SCAN": 3.19, "HISS": 3.19, "r²SCAN": 1.69}, "barrier_on_the_curves_eV": {"r²SCAN": 0.01}, "Marcus's_barrier_eV": {"HSE06": 0.15, "DD-r²SCAN": 0.3, "HISS": 0.28, "r²SCAN": 0.01}, "emitted_light_eV": {"HSE06": 0.98, "DD-r²SCAN": 1.44, "HISS": 1.4, "r²SCAN": 0.24}, "its_width_at_0_K_eV": {"HSE06": 0.62, "DD-r²SCAN": 0.65, "HISS": 0.66}, "absorbed_light_that_frees_the_carrier_eV": {"DD-r²SCAN": 4.92, "HISS": 4.96}, "doubts_on_the_cross_section": "With the coupling at N_O–v_Ga(+1) instead, HSE06 gives 1.7e-24 cm². A point charge overstates the repulsion of so heavy or weakly screened a carrier.", "direct_multiphonon_cross_section_at_300_K_cm²": {"HSE06": 3.2e-22, "DD-r²SCAN": 4.8e-24, "HISS": 1.2e-23, "r²SCAN": 1.8e-20}, "its_range_among_the_hybrids_in_decades": 1.8, "in_HSE06": {"coupling_eV_per_u½Å": 0.0072, "coupling_taken_at": "N_O–v_Ga(+2)", "Sommerfeld_factor_at_300_K": 1.4e-05, "coefficient_at_300_K_cm³_per_s": 1.9e-15, "cross_section_cm²": {"150 K": 4.2e-24, "450 K": 3.6e-21}, "its_activation_energy_near_300_K_eV": 0.16}}, "agreement_between_methods": {"the_level_lies": {"in the gap's upper half": "HSE06, DD-r²SCAN, HISS and r²SCAN"}, "the_lower_barrier_on_the_curves_is": {"the electron's": "HSE06, DD-r²SCAN and HISS", "neither, within 0.05 eV or both too high": "r²SCAN"}, "the_electron's_capture_is": {"not inverted": "HSE06 and r²SCAN", "inverted": "DD-r²SCAN and HISS"}, "the_hole's_capture_is": {"inverted": "HSE06, DD-r²SCAN, HISS and r²SCAN"}, "range_of_λ_among_the_hybrids_as_percent_of_its_mean": 9}, "atoms_in_HSE06": {"orbital_that_takes_the_carrier": "By Löwdin's projections at x = 0.5 and one k-point, which can make like atoms differ, it has 46% on N1 (mostly p), 24% on O1 (mostly p) and 18% on O2 (mostly p), and 1% on the half of the atoms that is furthest from the defect.", "bonds_and_near_distances_that_change_most_Å_from_+2_to_+1": ["Ga4–O2 2.448 → 2.120", "Ga5–O2 2.404 → 2.202", "O1–Ga3 2.286 → 2.097", "Ga1–N1 2.187 → 2.044", "N1–O2 1.233 → 1.357", "O3–Ga3 1.953 → 2.042"], "columns": "atom | place at x = 0, in Å from the defect's middle | move to x = 1, in Å | moments at x = 0 and 1, in μB | Bader charges likewise", "nearest_atoms": ["N1 | -0.72 -0.32 -0.21 | 0.03 0.03 0.04 | 0.00 0.52 | 0.51 0.16", "O1 | -0.73 -0.88 -1.30 | -0.11 0.06 -0.05 | 0.00 0.24 | -0.61 -0.74", "O2 | -1.25 -0.89 0.75 | -0.19 0.04 0.06 | 0.00 0.13 | -0.65 -0.82", "Ga1 | -0.49 1.85 -0.14 | 0.00 -0.11 0.01 | 0.00 0.02 | 1.94 1.93", "Ga2 | 2.91 0.29 0.58 | -0.01 0.00 0.00 | 0.00 0.00 | 2.00 2.00", "Ga3 | -0.35 0.43 -3.13 | -0.06 -0.04 0.12 | 0.00 0.01 | 2.05 2.05", "Ga4 | -3.66 -1.19 0.50 | 0.16 0.04 -0.03 | 0.00 0.01 | 2.04 2.05", "Ga5 | -1.77 0.43 2.70 | 0.00 -0.04 -0.09 | 0.00 0.00 | 2.04 2.05", "O3 | -0.21 1.85 -4.46 | -0.01 -0.02 0.03 | 0.00 0.00 | -1.35 -1.35"]}, "curves_in_HSE06": {"columns": "x | Q in u½Å | the cell's energy in eV above its own minimum, of N_O–v_Ga(+2) | of N_O–v_Ga(+1). Brackets mark a point that the curve leaves out, as one charge's electrons are changing their state there or before it, and a dash one that wasn't obtained.", "points": ["-1.43 | -4.12 | 2.583 | –", "-1.04 | -2.98 | 1.390 | –", "-0.67 | -1.93 | 0.595 | –", "-0.32 | -0.93 | 0.138 | (1.735)", "0.00 | 0.00 | 0.000 | 1.298", "0.25 | 0.72 | 0.085 | 0.771", "0.50 | 1.44 | 0.339 | 0.353", "0.75 | 2.16 | 0.764 | 0.091", "1.00 | 2.88 | 1.353 | 0.000", "1.31 | 3.78 | 2.296 | 0.151", "1.62 | 4.66 | 3.393 | 0.616", "1.92 | 5.52 | 4.639 | 1.420", "2.22 | 6.39 | (6.078) | 2.627"]}, "host_crystal": {"primitive_cell_Å": ["0.0000 3.0398 0.0000", "-1.3888 0.0000 5.6410", "6.1283 -1.5199 0.0022"], "supercell_matrix": [[-2, -2, -1], [-4, 1, 0], [1, -1, -2]], "nearest_image_Å": 12.6, "means_over_directions_in_r²SCAN": {"optical_permittivity": 3.78, "static_permittivity": 11.0, "mean_longitudinal_optical_phonon_meV": 80}, "masses_of_one_band_and_valley_in_HSE06": {"electron": {"density_of_states": 0.27, "harmonic_mean": 0.27}, "hole": {"density_of_states": 3.7, "harmonic_mean": 3.6}}}, "notes_on_the_results": {"notes_with_values_in_HSE06_unless_they_name_another_method": ["The search for starts, in HSE06 or r²SCAN, met a state well under its own lowest N_O–v_Ga(+2), at this charge or another, in which the host had rearranged further or another defect had formed. That state wasn't taken as a start.", "In N_O–v_Ga(+2) an atom has taken another's site.", "The search for starts, in HSE06 or r²SCAN, met a state well under its own lowest N_O–v_Ga(+1), at this charge or another, in which the host had rearranged further or another defect had formed. That state wasn't taken as a start.", "When the search's N_O–v_Ga(+2), which is 0.93 eV above the lowest, was given an electron, it relaxed to a state 1.32 eV above the lowest N_O–v_Ga(+1), which lies on site 1 of Ga's 2 kinds (4 O at a mean 1.84 Å in the crystal) and site 3 of O's 3 kinds (3 Ga at a mean 1.87 Å in the crystal)."]}, "run_times": ["HSE06 relaxation and search for lower electronic states in our DFT code, 4 runs (169 atoms): 23 to 35 s each on one H100.", "HSE06 in our DFT code: both charges' relaxations, the points of both curves, and the searches for lower electronic states (169 atoms): 173 s on one H100.", "HSE06 relaxation of the perfect supercell, and band edges in the primitive cell, in our DFT code (170 atoms): 19 s on one H200.", "HSE06 electron–phonon couplings with the band edges in our DFT code (169 atoms): 168 s on one H100.", "DD-r²SCAN in our DFT code: both charges' relaxations, the points of both curves, and the searches for lower electronic states (169 atoms): 245 s on one H100.", "DD-r²SCAN relaxation of the perfect supercell, and band edges in the primitive cell, in our DFT code (170 atoms): 17 s on one H200.", "HISS in our DFT code: both charges' relaxations, the points of both curves, and the searches for lower electronic states (169 atoms): 240 s on one H100.", "HISS relaxation of the perfect supercell, and band edges in the primitive cell, in our DFT code (170 atoms): 51 s on one H200.", "r²SCAN in our DFT code: both charges' relaxations, the points of both curves, and the searches for lower electronic states (169 atoms): 1,063 s on 32 vCPUs (AMD EPYC 9755).", "r²SCAN relaxation of the perfect supercell, and band edges in the primitive cell, in our DFT code (170 atoms): 20 s on 32 vCPUs (AMD EPYC)."]}